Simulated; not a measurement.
{"formula": "HgPd3O6", "space_group": "Cmmm", "property": "relaxed structure and formation energy", "method": {"name": "r²SCAN", "program": "dft", "known_error": "On oxides and halides in our tests, it missed measured formation enthalpies by 0.07 eV per atom and volumes by 1% on average. Its competing phases and elements may have used any of our builds. Put on one zero, their energies agreed within 0.13 meV per atom in nine of ten, but about one magnetic run in fifty ended in another state."}, "notes": ["A learned potential took the relaxation's first steps, and DFT finished it. No distortion of lower symmetry was looked for, except any that an order of spins or orbitals brings, so the crystal may be unstable against one.", "The values with spin–orbit coupling rest on a further run, with no atom moved. All the others leave it out.", "The hull is built from a list of measured and predicted phases of these elements, in the same method. Most of those were relaxed by a learned potential and then loosely by DFT, which in a few left the potential's cell as it was.", "In our tests the cohesive energies of 22 transition metals missed by 0.4 eV per atom on average, and a compound carries its elements' errors in proportion.", "A label such as Pd1 counts that element's sites, in the structure's order.", "Our list of phases has no other structure of this formula, so none was compared."], "caution": "Some of these results are doubtful; see the notes after them.", "structure": {"cell": {"a": 7.278, "b": 10.327, "c": 3.107}, "sites": [["Hg", "2a", 0, 0, 0], ["Pd", "2b", 0.5, 0, 0], ["Pd", "4f", 0.25, 0.25, 0.5], ["O", "4j", 0, 0.1708, 0.5], ["O", "8p", 0.2024, 0.3711, 0]], "relaxed_in": "r²SCAN", "before_relaxation": {"source": "a calculated one from the Open Quantum Materials Database", "space_group": "Cmmm", "cell": {"a": 7.313, "b": 10.365, "c": 3.16}, "sites": [["Hg", "2a", 0, 0, 0], ["Pd", "2b", 0.5, 0, 0], ["Pd", "4f", 0.25, 0.25, 0.5], ["O", "4j", 0, 0.169, 0.5], ["O", "8p", 0.2028, 0.3714, 0]]}}, "values": {"formation_energy_eV_per_atom": -0.548, "energy_above_hull_meV_per_atom": 0, "cohesive_energy_eV_per_atom": 3.53, "band_gap_eV": 0.12, "gap_is_direct": false, "least_direct_gap_eV": 0.37, "density_g_per_cm3": 8.76, "volume_Å3_per_atom": 11.68, "magnetic_order": "none", "formation_energy_with_spin_orbit_eV_per_atom": -0.549, "band_gap_with_spin_orbit_eV": 0.13, "least_direct_gap_with_spin_orbit_eV": 0.37, "dimensions_of_bonding": 3, "is_polar": false, "nearest_neighbours_Å": {"Pd–O": 1.99, "Hg–O": 2.35}, "neighbours": {"Hg": "8 O (4 at 2.35 and 4 at 2.54 Å)", "Pd1": "4 O at 1.99 Å [PdO₄ square, angles 84 to 96°]", "Pd2": "6 O (2 at 2.00 and 4 at 2.02 Å) [PdO₆ octahedron, angles 80 to 100°]", "O1": "2 Pd at 2.00 Å (132° apart) and 2 Hg at 2.35 Å", "O2": "3 Pd (1 at 1.99 and 2 at 2.02 Å) and 1 Hg at 2.54 Å"}, "shortest_distances_of_other_pairs_Å": {"Hg–Hg": 3.11, "Pd–Pd": 3.11, "Hg–Pd": 3.52}, "lowest_mixture_of_other_formulas": [{"formula": "Hg2Pd3O8", "space_group": "C2/m", "share_of_atoms": 0.65, "formation_energy_eV_per_atom": -0.458, "structure_is_from": "Alexandria"}, {"formula": "Pd2O3", "space_group": "Cmmm", "share_of_atoms": 0.25, "formation_energy_eV_per_atom": -0.51, "structure_is_from": "OQMD"}, {"formula": "PdO", "space_group": "P4_2/mmc", "share_of_atoms": 0.1, "formation_energy_eV_per_atom": -0.586, "structure_is_from": "the Materials Project"}], "energy_above_that_mixture_meV_per_atom": -64}, "notes_on_the_results": {"notes": ["With a gap as narrow as this crystal's, r²SCAN can put the wrong valley lowest, as it does in Ge.", "Through its 8 O, Hg shares edges with 2 Hg and 10 Pd. Through its 4 O, Pd1 shares edges with 2 Hg, and corners with 8 Pd (Pd–O–Pd 123°). Through its 6 O, Pd2 shares edges with 4 Hg and 2 Pd, and corners with 6 Pd (Pd–O–Pd 123 to 132°).", "The formation energy is relative to solid Hg, fcc Pd (ferromagnetic in r²SCAN, unlike the real metal; the moments lower that metal by about 10 meV per Pd atom) and O₂ molecules.", "The relaxed crystal is itself among the listed phases, one from OQMD.", "No moments survive from a start with parallel spins.", "The band gap is indirect, from Γ to a point near k = (0, 0.67, 0.5). The least direct gap lies at the zone-boundary point k = (0, 1, 0.5). Here k is in the reciprocal axes of the conventional cell.", "Spin–orbit coupling changes the gap by at most a third, and on average narrows the direct gaps by under a third of the least one, so the bands are taken not to be inverted by it.", "In r²SCAN, a gap as narrow as this crystal's is often half the real one, or less."]}, "run_times": {"relaxation_and_ground_state": ["The learned potential PET-MAD, first guess at the structure, which DFT may not use (10 atoms): 27 s on 4 vCPUs (AMD EPYC).", "r²SCAN single point, 6 runs (10 atoms): from 5 s (96 k-points) to 12 s (96 k-points, spin-polarised, light settings) on 4 vCPUs (Intel Xeon), summing to 52 s.", "r²SCAN relaxation (10 atoms, 300 k-points, 5 steps): 9 s on 16 vCPUs (Intel Xeon).", "r²SCAN single point with band energies (10 atoms, 180 k-points, bands at 188 k-points): 15 s on 16 vCPUs (Intel Xeon).", "r²SCAN single point with band energies (10 atoms, 180 k-points, bands at 20 k-points): 8 s on 4 vCPUs (Intel Xeon).", "r²SCAN+SOC single point with band energies, 2 runs (10 atoms, 96 k-points): 4 s (bands at 11 k-points) and 10 s (with a search for the band edges over many further k-points) on 16 vCPUs.", "Together these used 16 vCPU-minutes."]}}